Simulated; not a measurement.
{"formula": "Ga3AlO6", "space_group": "R-3", "property": "vacancy", "of": {"defect": "Ga vacancy", "site": ["Ga", "6c", 0, 0, 0.1784], "charge": 0}, "method": {"name": "r²SCAN supercell, relaxed in a fixed cell", "program": "dft", "known_error": "In 25 pure metals the vacancy's energy was 0.3 eV from the measured one on average and up to 1.1 eV off, and five vacancies other than O's in compounds with a gap were 0.2 to 1.1 eV too low; no alloy or metallic compound was checked, and of magnetic compounds only two oxides, whose O vacancies were 0.3 and 0.9 eV too high."}, "notes": ["It is in a supercell of 140 atoms that repeats every 11.7 Å.", "In the compound the chemical potential of Ga is at most its element's, and wherever it is lower, the vacancy costs less by as much.", "Only the neutral defect was calculated, though in a crystal with a gap a charged one may cost less.", "An element's sites are numbered in the order in which the structure lists them.", "The remaining notes are on the crystal's structure and ground state.", "The gap in r²SCAN is typically 20 to 30% too narrow, by our tests."], "caution": "Some of these results are doubtful; see the notes after them.", "values": {"formation_energy_with_its_atom_put_in_its_element_eV": 9.75, "the_same_with_no_atom_moved_eV": 10.92, "element_as": "α-Ga (space group Cmce)", "change_of_net_moment_muB": 3.0}, "structure": {"cell": {"a": 4.929, "c": 26.675}, "sites": [["Ga", "6c", 0, 0, 0.0737], ["Ga", "6c", 0, 0, 0.1784], ["Ga", "6c", 0, 0, 0.3213], ["Al", "6c", 0, 0, 0.4258], ["O", "18f", 0.001, 0.2994, 0.3759], ["O", "18f", 0.0109, 0.6955, 0.1246]], "relaxed_in": "r²SCAN", "starting_structure": "an ordered model of a disordered alloy, made by putting other elements into a structure from the Materials Project or the Crystallography Open Database and relaxing it with the learned potential PET-OMat"}, "ground_state": {"method": "r²SCAN", "program": "dft", "energy_above_hull_meV_per_atom": 21, "magnetic_order": "none"}, "notes_on_the_results": {"notes": ["Of the sites that DFT relaxed, the cheapest is Ga2.", "Relaxing moves the nearest atoms: 6 O by 0.15 Å outwards on average.", "The crystal's gap in r²SCAN is 4.21 eV, and the vacancy leaves 3.0 empty states in it, about 0.8 eV above the valence band. Its filled levels lie up to about 0.2 eV above the valence band.", "Many real oxides, nitrides and halides trap a hole on one or two anions beside a cation's vacancy, and a functional without exact exchange tends to spread it. So such a vacancy's empty levels may lie much deeper in the gap, and nothing here shows that it is a shallow acceptor.", "A learned potential (PET-OMat) gave DFT its first guesses, and found no other low minimum by pushing the atoms around this vacancy. 12 further starting structures for DFT had a new bond between two of the vacancy's anions. Those gave no clearly lower form. Also relaxed: Ga3 from its first guess, 0.12 eV higher (its largest move is O's 0.21 Å); Ga2 from a starting structure with bonded anions, 0.18 eV higher (its largest move is O's 0.86 Å, its shortest new contact is O–O at 1.50 Å and its highest filled level lies about 0.6 eV above the valence band); Ga3 from a starting structure with bonded anions, 0.23 eV higher (its largest move is O's 1.71 Å, its shortest new contact is O–O at 1.36 Å and its highest filled level lies about 1.2 eV above the valence band); Ga1 from its first guess, 0.23 eV higher; Ga3 from a starting structure with bonded anions, 0.27 eV higher; Ga1 from a starting structure with bonded anions, 0.32 eV higher; Ga1 from a starting structure with bonded anions, 0.50 eV higher; Ga1 from a starting structure with bonded anions, 0.91 eV higher; Ga3 from a starting structure with bonded anions, 1.00 eV higher; Ga2 from a starting structure with bonded anions, 1.11 eV higher; Ga3 from a starting structure with bonded anions, 1.28 eV higher; Ga2 from a starting structure with bonded anions, 1.46 eV higher; and 1 more."]}, "run_times": {"this_property": ["The learned potential PET-OMat, relaxations of a supercell with a vacancy (139 atoms, 3 defect positions): 96 s on 16 vCPUs (Intel Xeon).", "r²SCAN relaxation in a fixed cell, 31 runs (9 k-points): from 63 s (139 atoms, 6 steps) to 9.1 min (139 atoms, spin-polarised, 12 steps) on 16 vCPUs, summing to 1.9 h.", "r²SCAN single point, 42 runs (139 atoms, spin-polarised): from 60 s to 3.2 min (both of those: 9 k-points) on 16 vCPUs (AMD EPYC), summing to 81 min.", "r²SCAN single point, 2 runs (20 atoms): 6 s (63 k-points) and 8 s (112 k-points) on 4 vCPUs (AMD EPYC).", "Together these used 53 vCPU-hours.", "Its runs, timed or not, include those on the perfect crystal, but not any shared ones behind its element's energy."]}}